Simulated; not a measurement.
{"material": "amorphous La₀.₈Ga₀.₂O₁.₅ on 4H-SiC", "family": "amorphous insulators on GaN and silicon carbide", "design": {"channel": "4H-SiC", "host": "La", "guest": "Ga", "share": 0.2, "nitrogen": 0}, "what": "one periodic stack of amorphous La₀.₈Ga₀.₂O₁.₅ and 4H-SiC(0001), with two interfaces", "formula": "Ga7La29C120H24O66Si120", "method": "Quenched from the melt with the learned potential PET-MAD, and partly relaxed in r²SCAN with the channel's inner planes held. The barriers use this stack's line-up, HSE06 edges for the channel, and dielectric-dependent PBE0 edges for the vibrating glass. The channel is two mirrored halves, whose backs are capped with hydrogen and face each other across a gap.", "check_against_measurements": {"summary": "Barriers for holes were compared with 18 photoemission values from three groups, mostly of simple oxides on GaN. A change of insulator within one group's values was 0.63 eV off, against 1.03 eV for predicting no change, but among the metal oxides alone it was hardly better than predicting no change. Barriers for electrons failed the same check (1.6 eV off, no better than no change), and oxynitrides, the interface's own dipole and the other properties are unchecked.", "properties": {"barrier for holes": {"bar": "missed, with an error in a change of 0.63 eV, where 0.5 was allowed and predicting no change gives 1.03", "least_change_taken_as_resolved": "0.65 eV"}}, "failed": {"barrier for electrons": "an error in a change of 1.63 eV, against a bar of 0.50 and 1.60 for predicting no change"}}, "known_limit": "Against 12 measured cases on GaN and SiC, ten of this method's conduction edges were within about 0.8 eV, as often high as low. MgO's was about 3 eV too low, and that of an oxide of Al and Ti 1.5 eV too high. So a change in the barrier for electrons between insulators was no better than predicting none.", "caveats": ["By our own rule, a cell is partly crystallised if its cations' strongest Bragg peak is over half a perfect crystal's. Glassy ones have 0.15 to 0.4 of it, and some lie between.", "The hybrid's gaps of these glasses can miss those of real films by about 2 eV either way. Silica's is 9.9 eV against a measured 8.9 (Afanas'ev and Stesmans, 2000), and MgO's barriers on GaN are 2.3 eV for holes and 0.1 for electrons, against a measured 1.2 and 2.8 (Supardan and colleagues, 2019)."], "quench_ps": 13.8, "partly_crystallised": false, "strongest_bragg_peak_of_the_cations": 0.434, "barriers_ev": {"electrons": -0.259, "holes": 2.291}, "r2scan_gap_at_one_k_point_ev": 1.505, "largest_force_left_ev_angstrom": 0.162, "structure_from_learned_potential": {"lattice_angstrom": [[9.228, 5.328, 0.0], [-9.228, 5.328, 0.0], [0.0, 0.0, 46.378]], "sites_fractional": [["Si", 0.9999, 0.5052, 0.5903], ["Si", 0.1684, 0.8368, 0.5898], ["Si", 0.9999, 0.0011, 0.591], ["Si", 0.1644, 0.3304, 0.593], ["Si", 0.3325, 0.6688, 0.5908], ["Si", 0.3322, 0.1661, 0.5927], ["Si", 0.4996, 0.5007, 0.5833], ["Si", 0.664, 0.8353, 0.5907], ["Si", 0.4981, 0.9991, 0.5914], ["Si", 0.671, 0.3427, 0.592], ["Si", 0.837, 0.6697, 0.5913], ["Si", 0.833, 0.169, 0.5932], ["C", 0.1677, 0.6696, 0.5767], ["C", 0.3345, 0.0032, 0.5772], ["C", 0.1675, 0.1677, 0.5781], ["C", 0.3311, 0.4991, 0.578], ["C", 0.4987, 0.834, 0.5769], ["C", 0.4994, 0.333, 0.5777], ["C", 0.6681, 0.668, 0.5777], ["C", 0.8331, 0.0022, 0.5779], ["C", 0.6664, 0.1705, 0.579], ["C", 0.8334, 0.5041, 0.5768], ["C", 0.0, 0.835, 0.577], ["C", 0.0007, 0.3351, 0.5784], ["Si", 0.1669, 0.6675, 0.5364], ["Si", 0.3334, 0.0005, 0.5367], ["Si", 0.1664, 0.1665, 0.5371], ["Si", 0.3319, 0.4994, 0.5361], ["Si", 0.4996, 0.8342, 0.5366], ["Si", 0.4997, 0.3322, 0.5361], ["Si", 0.6677, 0.6674, 0.536], ["Si", 0.8334, 0.0012, 0.5371], ["Si", 0.6671, 0.1674, 0.5375], ["Si", 0.8336, 0.5006, 0.5365], ["Si", 0.0001, 0.8335, 0.5365], ["Si", 0.9997, 0.3328, 0.5373], ["C", 0.1667, 0.5, 0.5231], ["C", 0.3333, 0.8333, 0.5231], ["C", 0.1667, 1.0, 0.5231], ["C", 0.3333, 0.3333, 0.5231], ["C", 0.5, 0.6667, 0.5231], ["C", 0.5, 0.1667, 0.5231], ["C", 0.6667, 0.5, 0.5231], ["C", 0.8333, 0.8333, 0.5231], ["C", 0.6667, 1.0, 0.5231], ["C", 0.8333, 0.3333, 0.5231], ["C", 0.0, 0.6667, 0.5231], ["C", 0.0, 0.1667, 0.5231], ["Si", 0.1667, 0.5, 0.4823], ["Si", 0.3333, 0.8333, 0.4823], ["Si", 0.1667, 1.0, 0.4823], ["Si", 0.3333, 0.3333, 0.4823], ["Si", 0.5, 0.6667, 0.4823], ["Si", 0.5, 0.1667, 0.4823], ["Si", 0.6667, 0.5, 0.4823], ["Si", 0.8333, 0.8333, 0.4823], ["Si", 0.6667, 1.0, 0.4823], ["Si", 0.8333, 0.3333, 0.4823], ["Si", 0.0, 0.6667, 0.4823], ["Si", 0.0, 0.1667, 0.4823], ["C", 0.1667, 0.6667, 0.4687], ["C", 0.3333, 0.0, 0.4687], ["C", 0.1667, 0.1667, 0.4687], ["C", 0.3333, 0.5, 0.4687], ["C", 0.5, 0.8333, 0.4687], ["C", 0.5, 0.3333, 0.4687], ["C", 0.6667, 0.6667, 0.4687], ["C", 0.8333, 0.0, 0.4687], ["C", 0.6667, 0.1667, 0.4687], ["C", 0.8333, 0.5, 0.4687], ["C", 0.0, 0.8333, 0.4687], ["C", 0.0, 0.3333, 0.4687], ["Si", 0.1667, 0.6667, 0.428], ["Si", 0.3333, 0.0, 0.428], ["Si", 0.1667, 0.1667, 0.428], ["Si", 0.3333, 0.5, 0.428], ["Si", 0.5, 0.8333, 0.428], ["Si", 0.5, 0.3333, 0.428], ["Si", 0.6667, 0.6667, 0.428], ["Si", 0.8333, 0.0, 0.428], ["Si", 0.6667, 0.1667, 0.428], ["Si", 0.8333, 0.5, 0.428], ["Si", 0.0, 0.8333, 0.428], ["Si", 0.0, 0.3333, 0.428], ["C", 1.0, 0.5, 0.4146], ["C", 0.1667, 0.8333, 0.4146], ["C", 0.0, 0.0, 0.4146], ["C", 0.1667, 0.3333, 0.4146], ["C", 0.3333, 0.6667, 0.4146], ["C", 0.3333, 0.1667, 0.4146], ["C", 0.5, 0.5, 0.4146], ["C", 0.6667, 0.8333, 0.4146], ["C", 0.5, 1.0, 0.4146], ["C", 0.6667, 0.3333, 0.4146], ["C", 0.8333, 0.6667, 0.4146], ["C", 0.8333, 0.1667, 0.4146], ["Si", 1.0, 0.5, 0.3737], ["Si", 0.1667, 0.8333, 0.3737], ["Si", 0.0, 0.0, 0.3737], ["Si", 0.1667, 0.3333, 0.3737], ["Si", 0.3333, 0.6667, 0.3737], ["Si", 0.3333, 0.1667, 0.3737], ["Si", 0.5, 0.5, 0.3737], ["Si", 0.6667, 0.8333, 0.3737], ["Si", 0.5, 1.0, 0.3737], ["Si", 0.6667, 0.3333, 0.3737], ["Si", 0.8333, 0.6667, 0.3737], ["Si", 0.8333, 0.1667, 0.3737], ["C", 0.1667, 0.6667, 0.3601], ["C", 0.3333, 0.0, 0.3601], ["C", 0.1667, 0.1667, 0.3601], ["C", 0.3333, 0.5, 0.3601], ["C", 0.5, 0.8333, 0.3601], ["C", 0.5, 0.3333, 0.3601], ["C", 0.6667, 0.6667, 0.3601], ["C", 0.8333, 0.0, 0.3601], ["C", 0.6667, 0.1667, 0.3601], ["C", 0.8333, 0.5, 0.3601], ["C", 0.0, 0.8333, 0.3601], ["C", 0.0, 0.3333, 0.3601], ["H", 0.1667, 0.6667, 0.3371], ["H", 0.3333, 0.0, 0.3371], ["H", 0.1667, 0.1667, 0.3371], ["H", 0.3333, 0.5, 0.3371], ["H", 0.5, 0.8333, 0.3371], ["H", 0.5, 0.3333, 0.3371], ["H", 0.6667, 0.6667, 0.3371], ["H", 0.8333, 0.0, 0.3371], ["H", 0.6667, 0.1667, 0.3371], ["H", 0.8333, 0.5, 0.3371], ["H", 0.0, 0.8333, 0.3371], ["H", 0.0, 0.3333, 0.3371], ["Si", 0.0017, 0.5089, 0.0001], ["Si", 0.1677, 0.8352, 0.9992], ["Si", 0.0017, 0.9989, 0.0001], ["Si", 0.1623, 0.3364, 0.9995], ["Si", 0.3328, 0.6684, 0.9998], ["Si", 0.3367, 0.1693, 0.9987], ["Si", 0.4972, 0.5016, 0.9989], ["Si", 0.6669, 0.8342, 0.001], ["Si", 0.5051, 0.9999, 0.0002], ["Si", 0.6707, 0.3329, 0.9989], ["Si", 0.8282, 0.6635, 0.0002], ["Si", 0.8329, 0.1676, 0.0022], ["C", 0.1687, 0.6711, 0.0137], ["C", 0.3355, 0.002, 0.0125], ["C", 0.1678, 0.1686, 0.0123], ["C", 0.3311, 0.4999, 0.0131], ["C", 0.5009, 0.8327, 0.0141], ["C", 0.5026, 0.3358, 0.0121], ["C", 0.6639, 0.6666, 0.0135], ["C", 0.8353, 0.0002, 0.0139], ["C", 0.6671, 0.1675, 0.0142], ["C", 0.8324, 0.5006, 0.0138], ["C", 0.999, 0.8319, 0.013], ["C", 0.9985, 0.3377, 0.0136], ["Si", 0.1671, 0.6676, 0.0543], ["Si", 0.3336, 0.0003, 0.0538], ["Si", 0.1672, 0.1671, 0.0538], ["Si", 0.333, 0.4999, 0.054], ["Si", 0.5, 0.833, 0.0545], ["Si", 0.5005, 0.3338, 0.0536], ["Si", 0.6658, 0.6663, 0.0543], ["Si", 0.8337, 0.9997, 0.0547], ["Si", 0.6665, 0.1671, 0.0546], ["Si", 0.833, 0.4998, 0.0543], ["Si", 0.9999, 0.8329, 0.0541], ["Si", 1.0, 0.3346, 0.0544], ["C", 0.1667, 0.5, 0.0677], ["C", 0.3333, 0.8333, 0.0677], ["C", 0.1667, 1.0, 0.0677], ["C", 0.3333, 0.3333, 0.0677], ["C", 0.5, 0.6667, 0.0677], ["C", 0.5, 0.1667, 0.0677], ["C", 0.6667, 0.5, 0.0677], ["C", 0.8333, 0.8333, 0.0677], ["C", 0.6667, 1.0, 0.0677], ["C", 0.8333, 0.3333, 0.0677], ["C", 0.0, 0.6667, 0.0677], ["C", 0.0, 0.1667, 0.0677], ["Si", 0.1667, 0.5, 0.1086], ["Si", 0.3333, 0.8333, 0.1086], ["Si", 0.1667, 1.0, 0.1086], ["Si", 0.3333, 0.3333, 0.1086], ["Si", 0.5, 0.6667, 0.1086], ["Si", 0.5, 0.1667, 0.1086], ["Si", 0.6667, 0.5, 0.1086], ["Si", 0.8333, 0.8333, 0.1086], ["Si", 0.6667, 1.0, 0.1086], ["Si", 0.8333, 0.3333, 0.1086], ["Si", 0.0, 0.6667, 0.1086], ["Si", 0.0, 0.1667, 0.1086], ["C", 0.1667, 0.6667, 0.1222], ["C", 0.3333, 0.0, 0.1222], ["C", 0.1667, 0.1667, 0.1222], ["C", 0.3333, 0.5, 0.1222], ["C", 0.5, 0.8333, 0.1222], ["C", 0.5, 0.3333, 0.1222], ["C", 0.6667, 0.6667, 0.1222], ["C", 0.8333, 0.0, 0.1222], ["C", 0.6667, 0.1667, 0.1222], ["C", 0.8333, 0.5, 0.1222], ["C", 0.0, 0.8333, 0.1222], ["C", 0.0, 0.3333, 0.1222], ["Si", 0.1667, 0.6667, 0.1629], ["Si", 0.3333, 0.0, 0.1629], ["Si", 0.1667, 0.1667, 0.1629], ["Si", 0.3333, 0.5, 0.1629], ["Si", 0.5, 0.8333, 0.1629], ["Si", 0.5, 0.3333, 0.1629], ["Si", 0.6667, 0.6667, 0.1629], ["Si", 0.8333, 0.0, 0.1629], ["Si", 0.6667, 0.1667, 0.1629], ["Si", 0.8333, 0.5, 0.1629], ["Si", 0.0, 0.8333, 0.1629], ["Si", 0.0, 0.3333, 0.1629], ["C", 1.0, 0.5, 0.1763], ["C", 0.1667, 0.8333, 0.1763], ["C", 0.0, 0.0, 0.1763], ["C", 0.1667, 0.3333, 0.1763], ["C", 0.3333, 0.6667, 0.1763], ["C", 0.3333, 0.1667, 0.1763], ["C", 0.5, 0.5, 0.1763], ["C", 0.6667, 0.8333, 0.1763], ["C", 0.5, 1.0, 0.1763], ["C", 0.6667, 0.3333, 0.1763], ["C", 0.8333, 0.6667, 0.1763], ["C", 0.8333, 0.1667, 0.1763], ["Si", 1.0, 0.5, 0.2172], ["Si", 0.1667, 0.8333, 0.2172], ["Si", 0.0, 0.0, 0.2172], ["Si", 0.1667, 0.3333, 0.2172], ["Si", 0.3333, 0.6667, 0.2172], ["Si", 0.3333, 0.1667, 0.2172], ["Si", 0.5, 0.5, 0.2172], ["Si", 0.6667, 0.8333, 0.2172], ["Si", 0.5, 1.0, 0.2172], ["Si", 0.6667, 0.3333, 0.2172], ["Si", 0.8333, 0.6667, 0.2172], ["Si", 0.8333, 0.1667, 0.2172], ["C", 0.1667, 0.6667, 0.2308], ["C", 0.3333, 0.0, 0.2308], ["C", 0.1667, 0.1667, 0.2308], ["C", 0.3333, 0.5, 0.2308], ["C", 0.5, 0.8333, 0.2308], ["C", 0.5, 0.3333, 0.2308], ["C", 0.6667, 0.6667, 0.2308], ["C", 0.8333, 0.0, 0.2308], ["C", 0.6667, 0.1667, 0.2308], ["C", 0.8333, 0.5, 0.2308], ["C", 0.0, 0.8333, 0.2308], ["C", 0.0, 0.3333, 0.2308], ["H", 0.1667, 0.6667, 0.2538], ["H", 0.3333, 0.0, 0.2538], ["H", 0.1667, 0.1667, 0.2538], ["H", 0.3333, 0.5, 0.2538], ["H", 0.5, 0.8333, 0.2538], ["H", 0.5, 0.3333, 0.2538], ["H", 0.6667, 0.6667, 0.2538], ["H", 0.8333, 0.0, 0.2538], ["H", 0.6667, 0.1667, 0.2538], ["H", 0.8333, 0.5, 0.2538], ["H", 0.0, 0.8333, 0.2538], ["H", 0.0, 0.3333, 0.2538], ["O", 0.2861, 0.8132, 0.7267], ["La", 0.4005, 0.5208, 0.8085], ["La", 0.5469, 0.194, 0.7884], ["O", 0.6836, 0.3298, 0.9637], ["O", 0.3629, 0.6859, 0.7772], ["O", 0.657, 0.8256, 0.625], ["La", 0.7916, 0.6298, 0.7801], ["O", 0.4777, 0.5777, 0.7279], ["O", 0.2278, 0.2697, 0.8379], ["La", 0.6262, 0.4511, 0.93], ["O", 0.7264, 0.0028, 0.8513], ["O", 0.1688, 0.8439, 0.6253], ["O", 0.6708, 0.3679, 0.6266], ["O", 0.705, 0.6957, 0.9082], ["La", 0.434, 0.2716, 0.8616], ["O", 0.9947, 0.994, 0.9638], ["O", 0.3259, 0.0244, 0.6876], ["La", 0.7892, 0.5512, 0.673], ["La", 0.2474, 0.5798, 0.7345], ["O", 0.4246, 0.3586, 0.6846], ["La", 0.1816, 0.1626, 0.6675], ["O", 0.7808, 0.1526, 0.79], ["La", 0.8471, 0.486, 0.8534], ["O", 0.8982, 0.0816, 0.914], ["O", 0.1651, 0.1212, 0.7202], ["O", 0.1139, 0.3714, 0.8993], ["O", 0.3699, 0.8012, 0.9017], ["O", 0.2813, 0.5561, 0.6837], ["Ga", 0.4454, 0.5393, 0.6857], ["La", 0.4821, 0.9566, 0.8609], ["O", 0.9321, 0.3091, 0.8438], ["O", 0.9977, 0.4129, 0.7429], ["O", 0.0041, 0.9937, 0.6264], ["O", 0.9151, 0.5306, 0.8036], ["O", 0.7164, 0.9068, 0.7329], ["O", 0.1638, 0.8402, 0.9636], ["O", 0.4047, 0.3601, 0.9043], ["O", 0.6766, 0.8435, 0.9645], ["O", 0.8456, 0.6828, 0.627], ["O", 0.1415, 0.9756, 0.901], ["La", 0.0194, 0.3829, 0.7924], ["Ga", 0.759, 0.1595, 0.8296], ["O", 0.3397, 0.1716, 0.9629], ["La", 0.2207, 0.5843, 0.8725], ["O", 0.9547, 0.1829, 0.6854], ["La", 0.4893, 0.692, 0.9313], ["La", 0.7713, 0.9588, 0.6625], ["O", 0.0373, 0.7005, 0.6759], ["O", 0.5663, 0.9873, 0.6862], ["La", 0.0843, 0.8784, 0.7209], ["La", 0.3677, 0.3035, 0.7398], ["O", 0.0046, 0.528, 0.9651], ["La", 0.8122, 0.1976, 0.7217], ["Ga", 0.4403, 0.9882, 0.7146], ["O", 0.5199, 0.9967, 0.9655], ["La", 0.3077, 0.7913, 0.6603], ["O", 0.8132, 0.653, 0.965], ["La", 0.9306, 0.3517, 0.9337], ["Ga", 0.8361, 0.0035, 0.9494], ["O", 0.6545, 0.7265, 0.8023], ["La", 0.5423, 0.1788, 0.6582], ["La", 0.023, 0.3894, 0.6583], ["Ga", 0.6735, 0.7276, 0.7204], ["O", 0.3231, 0.66, 0.6253], ["O", 0.2254, 0.3564, 0.7741], ["O", 0.8673, 0.5079, 0.9058], ["O", 0.0949, 0.7234, 0.857], ["O", 0.1966, 0.5599, 0.8232], ["O", 0.9734, 0.9349, 0.8466], ["O", 0.553, 0.4167, 0.7797], ["La", 0.3721, 0.9923, 0.9328], ["O", 0.9927, 0.5166, 0.6247], ["O", 0.4581, 0.6793, 0.8566], ["La", 0.1341, 0.0763, 0.8015], ["O", 0.6347, 0.2283, 0.8381], ["O", 0.4959, 0.5107, 0.9633], ["O", 0.9757, 0.9117, 0.678], ["O", 0.6382, 0.6846, 0.6804], ["La", 0.2091, 0.7771, 0.8036], ["La", 0.1962, 0.2175, 0.9311], ["O", 0.1454, 0.3372, 0.9643], ["O", 0.4936, 0.1314, 0.8922], ["O", 0.4864, 0.9884, 0.6265], ["O", 0.0458, 0.8389, 0.7794], ["O", 0.811, 0.6748, 0.7287], ["O", 0.5655, 0.1193, 0.7411], ["O", 0.3416, 0.171, 0.6277], ["O", 0.8336, 0.1695, 0.6284], ["O", 0.2744, 0.0121, 0.8378], ["Ga", 0.1187, 0.9077, 0.8634], ["O", 0.1643, 0.3249, 0.6281], ["La", 0.9749, 0.7461, 0.9303], ["La", 0.7014, 0.7516, 0.8587], ["La", 0.6011, 0.883, 0.7782], ["O", 0.3382, 0.6739, 0.9649], ["O", 0.6457, 0.5092, 0.8488], ["O", 0.3174, 0.116, 0.7745], ["Ga", 0.0122, 0.8298, 0.6458], ["La", 0.9979, 0.1572, 0.8689], ["O", 0.8314, 0.1572, 0.9667], ["O", 0.463, 0.9472, 0.8084], ["O", 0.7809, 0.3379, 0.6855]]}, "structure_after_r2scan": {"lattice_angstrom": [[9.228, 5.328, 0.0], [-9.228, 5.328, 0.0], [0.0, 0.0, 46.378]], "sites_fractional": [["Si", 0.9977, 0.5031, 0.5907], ["Si", 0.1693, 0.8353, 0.5896], ["Si", 0.9999, 0.9995, 0.591], ["Si", 0.1661, 0.3285, 0.5924], ["Si", 0.3304, 0.6651, 0.5905], ["Si", 0.3325, 0.1641, 0.5928], ["Si", 0.4997, 0.4997, 0.5836], ["Si", 0.6626, 0.8331, 0.591], ["Si", 0.4975, 0.9974, 0.5915], ["Si", 0.6699, 0.3405, 0.5923], ["Si", 0.837, 0.6684, 0.5912], ["Si", 0.8325, 0.1667, 0.5935], ["C", 0.166, 0.6671, 0.5767], ["C", 0.3347, 0.0017, 0.5771], ["C", 0.1674, 0.1654, 0.578], ["C", 0.3314, 0.4976, 0.5775], ["C", 0.4975, 0.8319, 0.577], ["C", 0.499, 0.332, 0.5779], ["C", 0.6682, 0.6672, 0.5778], ["C", 0.8325, 0.0003, 0.5782], ["C", 0.6662, 0.1687, 0.5792], ["C", 0.8323, 0.5021, 0.5769], ["C", 0.0006, 0.8339, 0.5771], ["C", 0.0007, 0.334, 0.5788], ["Si", 0.1665, 0.6671, 0.5365], ["Si", 0.3334, 0.0003, 0.5368], ["Si", 0.1664, 0.1659, 0.5371], ["Si", 0.3321, 0.4992, 0.536], ["Si", 0.4994, 0.8338, 0.5367], ["Si", 0.4995, 0.3321, 0.5362], ["Si", 0.6676, 0.6671, 0.536], ["Si", 0.8332, 0.0008, 0.5373], ["Si", 0.6671, 0.1672, 0.5377], ["Si", 0.8333, 0.5002, 0.5366], ["Si", 0.0002, 0.8332, 0.5366], ["Si", 0.9997, 0.3327, 0.5376], ["C", 0.1667, 0.5, 0.5231], ["C", 0.3333, 0.8333, 0.5231], ["C", 0.1667, 1.0, 0.5231], ["C", 0.3333, 0.3333, 0.5231], ["C", 0.5, 0.6667, 0.5231], ["C", 0.5, 0.1667, 0.5231], ["C", 0.6667, 0.5, 0.5231], ["C", 0.8333, 0.8333, 0.5231], ["C", 0.6667, 1.0, 0.5231], ["C", 0.8333, 0.3333, 0.5231], ["C", 0.0, 0.6667, 0.5231], ["C", 0.0, 0.1667, 0.5231], ["Si", 0.1667, 0.5, 0.4823], ["Si", 0.3333, 0.8333, 0.4823], ["Si", 0.1667, 1.0, 0.4823], ["Si", 0.3333, 0.3333, 0.4823], ["Si", 0.5, 0.6667, 0.4823], ["Si", 0.5, 0.1667, 0.4823], ["Si", 0.6667, 0.5, 0.4823], ["Si", 0.8333, 0.8333, 0.4823], ["Si", 0.6667, 1.0, 0.4823], ["Si", 0.8333, 0.3333, 0.4823], ["Si", 0.0, 0.6667, 0.4823], ["Si", 0.0, 0.1667, 0.4823], ["C", 0.1667, 0.6667, 0.4687], ["C", 0.3333, 0.0, 0.4687], ["C", 0.1667, 0.1667, 0.4687], ["C", 0.3333, 0.5, 0.4687], ["C", 0.5, 0.8333, 0.4687], ["C", 0.5, 0.3333, 0.4687], ["C", 0.6667, 0.6667, 0.4687], ["C", 0.8333, 0.0, 0.4687], ["C", 0.6667, 0.1667, 0.4687], ["C", 0.8333, 0.5, 0.4687], ["C", 0.0, 0.8333, 0.4687], ["C", 0.0, 0.3333, 0.4687], ["Si", 0.1667, 0.6667, 0.428], ["Si", 0.3333, 0.0, 0.428], ["Si", 0.1667, 0.1667, 0.428], ["Si", 0.3333, 0.5, 0.428], ["Si", 0.5, 0.8333, 0.428], ["Si", 0.5, 0.3333, 0.428], ["Si", 0.6667, 0.6667, 0.428], ["Si", 0.8333, 0.0, 0.428], ["Si", 0.6667, 0.1667, 0.428], ["Si", 0.8333, 0.5, 0.428], ["Si", 0.0, 0.8333, 0.428], ["Si", 0.0, 0.3333, 0.428], ["C", 1.0, 0.5, 0.4146], ["C", 0.1667, 0.8333, 0.4146], ["C", 0.0, 0.0, 0.4146], ["C", 0.1667, 0.3333, 0.4146], ["C", 0.3333, 0.6667, 0.4146], ["C", 0.3333, 0.1667, 0.4146], ["C", 0.5, 0.5, 0.4146], ["C", 0.6667, 0.8333, 0.4146], ["C", 0.5, 1.0, 0.4146], ["C", 0.6667, 0.3333, 0.4146], ["C", 0.8333, 0.6667, 0.4146], ["C", 0.8333, 0.1667, 0.4146], ["Si", 1.0, 0.5, 0.3737], ["Si", 0.1667, 0.8333, 0.3737], ["Si", 0.0, 0.0, 0.3737], ["Si", 0.1667, 0.3333, 0.3737], ["Si", 0.3333, 0.6667, 0.3737], ["Si", 0.3333, 0.1667, 0.3737], ["Si", 0.5, 0.5, 0.3737], ["Si", 0.6667, 0.8333, 0.3737], ["Si", 0.5, 1.0, 0.3737], ["Si", 0.6667, 0.3333, 0.3737], ["Si", 0.8333, 0.6667, 0.3737], ["Si", 0.8333, 0.1667, 0.3737], ["C", 0.1667, 0.6667, 0.3601], ["C", 0.3333, 0.0, 0.3601], ["C", 0.1667, 0.1667, 0.3601], ["C", 0.3333, 0.5, 0.3601], ["C", 0.5, 0.8333, 0.3601], ["C", 0.5, 0.3333, 0.3601], ["C", 0.6667, 0.6667, 0.3601], ["C", 0.8333, 0.0, 0.3601], ["C", 0.6667, 0.1667, 0.3601], ["C", 0.8333, 0.5, 0.3601], ["C", 0.0, 0.8333, 0.3601], ["C", 0.0, 0.3333, 0.3601], ["H", 0.1667, 0.6667, 0.3371], ["H", 0.3333, 0.0, 0.3371], ["H", 0.1667, 0.1667, 0.3371], ["H", 0.3333, 0.5, 0.3371], ["H", 0.5, 0.8333, 0.3371], ["H", 0.5, 0.3333, 0.3371], ["H", 0.6667, 0.6667, 0.3371], ["H", 0.8333, 0.0, 0.3371], ["H", 0.6667, 0.1667, 0.3371], ["H", 0.8333, 0.5, 0.3371], ["H", 0.0, 0.8333, 0.3371], ["H", 0.0, 0.3333, 0.3371], ["Si", 0.0013, 0.5051, 0.9998], ["Si", 0.1639, 0.8314, 0.9987], ["Si", 0.0009, 0.9968, 0.0003], ["Si", 0.1629, 0.3343, 0.9994], ["Si", 0.3339, 0.6684, 0.9993], ["Si", 0.3378, 0.1658, 0.9986], ["Si", 0.4973, 0.4985, 0.9995], ["Si", 0.6662, 0.8322, 0.0008], ["Si", 0.5042, 0.9994, 0.0003], ["Si", 0.6715, 0.3304, 0.0002], ["Si", 0.8282, 0.6607, 0.9999], ["Si", 0.8319, 0.1653, 0.0021], ["C", 0.1684, 0.6688, 0.0132], ["C", 0.3333, 0.9981, 0.0125], ["C", 0.1684, 0.1666, 0.0121], ["C", 0.3313, 0.4992, 0.0129], ["C", 0.5011, 0.8322, 0.0138], ["C", 0.5023, 0.3331, 0.0125], ["C", 0.6642, 0.6649, 0.0133], ["C", 0.8346, 0.9982, 0.0139], ["C", 0.6668, 0.1648, 0.0148], ["C", 0.8336, 0.4995, 0.014], ["C", 0.9975, 0.8297, 0.013], ["C", 0.9985, 0.3349, 0.0135], ["Si", 0.1671, 0.6673, 0.0539], ["Si", 0.3331, 0.9994, 0.0537], ["Si", 0.1673, 0.1667, 0.0536], ["Si", 0.3328, 0.4998, 0.0538], ["Si", 0.5, 0.8328, 0.0543], ["Si", 0.5003, 0.3332, 0.0537], ["Si", 0.6659, 0.6661, 0.0541], ["Si", 0.8334, 0.9993, 0.0546], ["Si", 0.6665, 0.1664, 0.0548], ["Si", 0.8334, 0.4999, 0.0543], ["Si", 0.9996, 0.8323, 0.054], ["Si", 0.9998, 0.3341, 0.0542], ["C", 0.1667, 0.5, 0.0677], ["C", 0.3333, 0.8333, 0.0677], ["C", 0.1667, 1.0, 0.0677], ["C", 0.3333, 0.3333, 0.0677], ["C", 0.5, 0.6667, 0.0677], ["C", 0.5, 0.1667, 0.0677], ["C", 0.6667, 0.5, 0.0677], ["C", 0.8333, 0.8333, 0.0677], ["C", 0.6667, 1.0, 0.0677], ["C", 0.8333, 0.3333, 0.0677], ["C", 0.0, 0.6667, 0.0677], ["C", 0.0, 0.1667, 0.0677], ["Si", 0.1667, 0.5, 0.1086], ["Si", 0.3333, 0.8333, 0.1086], ["Si", 0.1667, 1.0, 0.1086], ["Si", 0.3333, 0.3333, 0.1086], ["Si", 0.5, 0.6667, 0.1086], ["Si", 0.5, 0.1667, 0.1086], ["Si", 0.6667, 0.5, 0.1086], ["Si", 0.8333, 0.8333, 0.1086], ["Si", 0.6667, 1.0, 0.1086], ["Si", 0.8333, 0.3333, 0.1086], ["Si", 0.0, 0.6667, 0.1086], ["Si", 0.0, 0.1667, 0.1086], ["C", 0.1667, 0.6667, 0.1222], ["C", 0.3333, 0.0, 0.1222], ["C", 0.1667, 0.1667, 0.1222], ["C", 0.3333, 0.5, 0.1222], ["C", 0.5, 0.8333, 0.1222], ["C", 0.5, 0.3333, 0.1222], ["C", 0.6667, 0.6667, 0.1222], ["C", 0.8333, 0.0, 0.1222], ["C", 0.6667, 0.1667, 0.1222], ["C", 0.8333, 0.5, 0.1222], ["C", 0.0, 0.8333, 0.1222], ["C", 0.0, 0.3333, 0.1222], ["Si", 0.1667, 0.6667, 0.1629], ["Si", 0.3333, 0.0, 0.1629], ["Si", 0.1667, 0.1667, 0.1629], ["Si", 0.3333, 0.5, 0.1629], ["Si", 0.5, 0.8333, 0.1629], ["Si", 0.5, 0.3333, 0.1629], ["Si", 0.6667, 0.6667, 0.1629], ["Si", 0.8333, 0.0, 0.1629], ["Si", 0.6667, 0.1667, 0.1629], ["Si", 0.8333, 0.5, 0.1629], ["Si", 0.0, 0.8333, 0.1629], ["Si", 0.0, 0.3333, 0.1629], ["C", 1.0, 0.5, 0.1763], ["C", 0.1667, 0.8333, 0.1763], ["C", 0.0, 0.0, 0.1763], ["C", 0.1667, 0.3333, 0.1763], ["C", 0.3333, 0.6667, 0.1763], ["C", 0.3333, 0.1667, 0.1763], ["C", 0.5, 0.5, 0.1763], ["C", 0.6667, 0.8333, 0.1763], ["C", 0.5, 1.0, 0.1763], ["C", 0.6667, 0.3333, 0.1763], ["C", 0.8333, 0.6667, 0.1763], ["C", 0.8333, 0.1667, 0.1763], ["Si", 1.0, 0.5, 0.2172], ["Si", 0.1667, 0.8333, 0.2172], ["Si", 0.0, 0.0, 0.2172], ["Si", 0.1667, 0.3333, 0.2172], ["Si", 0.3333, 0.6667, 0.2172], ["Si", 0.3333, 0.1667, 0.2172], ["Si", 0.5, 0.5, 0.2172], ["Si", 0.6667, 0.8333, 0.2172], ["Si", 0.5, 1.0, 0.2172], ["Si", 0.6667, 0.3333, 0.2172], ["Si", 0.8333, 0.6667, 0.2172], ["Si", 0.8333, 0.1667, 0.2172], ["C", 0.1667, 0.6667, 0.2308], ["C", 0.3333, 0.0, 0.2308], ["C", 0.1667, 0.1667, 0.2308], ["C", 0.3333, 0.5, 0.2308], ["C", 0.5, 0.8333, 0.2308], ["C", 0.5, 0.3333, 0.2308], ["C", 0.6667, 0.6667, 0.2308], ["C", 0.8333, 0.0, 0.2308], ["C", 0.6667, 0.1667, 0.2308], ["C", 0.8333, 0.5, 0.2308], ["C", 0.0, 0.8333, 0.2308], ["C", 0.0, 0.3333, 0.2308], ["H", 0.1667, 0.6667, 0.2538], ["H", 0.3333, 0.0, 0.2538], ["H", 0.1667, 0.1667, 0.2538], ["H", 0.3333, 0.5, 0.2538], ["H", 0.5, 0.8333, 0.2538], ["H", 0.5, 0.3333, 0.2538], ["H", 0.6667, 0.6667, 0.2538], ["H", 0.8333, 0.0, 0.2538], ["H", 0.6667, 0.1667, 0.2538], ["H", 0.8333, 0.5, 0.2538], ["H", 0.0, 0.8333, 0.2538], ["H", 0.0, 0.3333, 0.2538], ["O", 0.3008, 0.8133, 0.7341], ["La", 0.4373, 0.5204, 0.8049], ["La", 0.5958, 0.2152, 0.7886], ["O", 0.6861, 0.3227, 0.9654], ["O", 0.4116, 0.6941, 0.7762], ["O", 0.6523, 0.8216, 0.6253], ["La", 0.8115, 0.6179, 0.7771], ["O", 0.498, 0.5689, 0.7266], ["O", 0.2325, 0.248, 0.8363], ["La", 0.6193, 0.422, 0.9319], ["O", 0.743, 0.9959, 0.853], ["O", 0.1735, 0.8418, 0.6252], ["O", 0.6686, 0.3621, 0.6271], ["O", 0.7218, 0.6947, 0.9068], ["La", 0.4337, 0.2575, 0.8628], ["O", 0.9934, 0.9913, 0.964], ["O", 0.3422, 0.019, 0.6913], ["La", 0.8059, 0.5455, 0.6718], ["La", 0.2718, 0.5716, 0.7352], ["O", 0.4329, 0.3459, 0.6846], ["La", 0.1879, 0.1585, 0.6677], ["O", 0.8201, 0.1447, 0.7919], ["La", 0.8437, 0.4694, 0.8543], ["O", 0.9065, 0.0857, 0.9149], ["O", 0.1699, 0.1111, 0.7223], ["O", 0.1246, 0.3742, 0.8975], ["O", 0.3826, 0.7837, 0.8993], ["O", 0.2967, 0.5508, 0.6841], ["Ga", 0.4596, 0.5301, 0.6853], ["La", 0.4918, 0.9514, 0.8598], ["O", 0.9525, 0.307, 0.8444], ["O", 0.0181, 0.412, 0.7428], ["O", 0.0041, 0.9907, 0.6265], ["O", 0.8473, 0.4467, 0.7997], ["O", 0.746, 0.9001, 0.7306], ["O", 0.1527, 0.8325, 0.963], ["O", 0.405, 0.3511, 0.9041], ["O", 0.6748, 0.8393, 0.9641], ["O", 0.8481, 0.6824, 0.6269], ["O", 0.1407, 0.9824, 0.8997], ["La", 0.0353, 0.3872, 0.7928], ["Ga", 0.7795, 0.1522, 0.8307], ["O", 0.3447, 0.1646, 0.9628], ["La", 0.2245, 0.5781, 0.8682], ["O", 0.9747, 0.1836, 0.6839], ["La", 0.4893, 0.6707, 0.9315], ["La", 0.7808, 0.953, 0.6617], ["O", 0.0539, 0.6967, 0.6758], ["O", 0.5645, 0.9626, 0.686], ["La", 0.0947, 0.8689, 0.7203], ["La", 0.3789, 0.2891, 0.7399], ["O", 0.0051, 0.5187, 0.9647], ["La", 0.8394, 0.2006, 0.7212], ["Ga", 0.4571, 0.9764, 0.7167], ["O", 0.5175, 0.0008, 0.9655], ["La", 0.3185, 0.7879, 0.6598], ["O", 0.8128, 0.6455, 0.9646], ["La", 0.9391, 0.3453, 0.9331], ["Ga", 0.8357, 0.0002, 0.9494], ["O", 0.689, 0.7224, 0.8009], ["La", 0.5485, 0.1739, 0.659], ["La", 0.0379, 0.3905, 0.6566], ["Ga", 0.6923, 0.7177, 0.7183], ["O", 0.3148, 0.6474, 0.625], ["O", 0.254, 0.3752, 0.7705], ["O", 0.8329, 0.4631, 0.906], ["O", 0.0551, 0.6956, 0.8714], ["O", 0.1818, 0.5965, 0.8189], ["O", 0.9814, 0.9221, 0.8449], ["O", 0.5643, 0.4147, 0.7773], ["La", 0.3594, 0.9553, 0.9327], ["O", 0.9854, 0.5115, 0.6253], ["O", 0.4627, 0.6627, 0.8503], ["La", 0.1414, 0.0551, 0.8019], ["O", 0.6472, 0.2117, 0.8402], ["O", 0.4944, 0.5015, 0.9639], ["O", 0.9882, 0.9085, 0.6777], ["O", 0.6516, 0.6742, 0.6786], ["La", 0.2776, 0.8185, 0.7912], ["La", 0.1986, 0.2052, 0.9324], ["O", 0.1486, 0.3333, 0.9641], ["O", 0.4801, 0.1072, 0.8925], ["O", 0.4859, 0.9858, 0.6267], ["O", 0.0589, 0.8262, 0.7758], ["O", 0.8261, 0.6592, 0.7255], ["O", 0.5943, 0.1022, 0.7425], ["O", 0.3429, 0.166, 0.6279], ["O", 0.8346, 0.1657, 0.6288], ["O", 0.2735, 0.9683, 0.8384], ["Ga", 0.1173, 0.8882, 0.8641], ["O", 0.171, 0.3216, 0.6277], ["La", 0.9589, 0.7337, 0.9271], ["La", 0.708, 0.7406, 0.8574], ["La", 0.6481, 0.8912, 0.7771], ["O", 0.3452, 0.68, 0.9642], ["O", 0.639, 0.4896, 0.8476], ["O", 0.3444, 0.1049, 0.7787], ["Ga", 0.018, 0.8283, 0.6449], ["La", 0.0112, 0.1461, 0.8699], ["O", 0.8304, 0.1535, 0.9666], ["O", 0.512, 0.9645, 0.8062], ["O", 0.7878, 0.3272, 0.6855]]}, "definitions": "The barrier for holes is the channel's valence edge less the insulator's, and that for electrons is the insulator's conduction edge less the channel's. By our own rule, the glass's valence edge passes over one filled level for every 20 anions, which in oxides usually puts it 0.2 to 0.7 eV under the highest, and with nitrogen can put it further. Its conduction edge passes over up to as many empty levels that are spread over fewer than ten atoms.", "run_times": ["r²SCAN and HSE06 on the channel's crystal (8 atoms): 8 s on 16 vCPUs (Intel Xeon).", "melt, quench and vibrations of the glass with PET-MAD, 6 runs (100 atoms): 1,781 to 2,441 s each on 4 vCPUs (AMD EPYC).", "r²SCAN relaxation of the glass in the DFT code, 6 runs (100 atoms): 227 to 1,000 s each on 16 vCPUs (AMD EPYC, Intel Xeon).", "levels of the glass in the DFT code, once with HSE06 and twice with dielectric-dependent PBE0, 6 runs (100 atoms): 299 to 609 s each on 16 vCPUs (AMD EPYC).", "melt and quench of the insulator on the channel with PET-MAD, 10 runs (270 atoms): 786 to 2,167 s each on 16 vCPUs (AMD EPYC, Intel Xeon).", "r²SCAN relaxation of the stack in the DFT code, 10 runs (366 atoms): 319 to 1,070 s each on 16 vCPUs (AMD EPYC, Intel Xeon)."]}